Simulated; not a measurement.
{"formula": "CrRh2Ir5", "space_group": "I4/mmm", "property": "Mössbauer parameters", "of": {"nucleus": "193Ir"}, "method": {"name": "r²SCAN", "program": "dft", "known_error": "These runs use the DFT code's usual PAW data, as the ground state did."}, "notes": ["The hyperfine field rests on the calculated magnetic order, leaves out its orbital and dipolar parts, which can be as large, and isn't given as a value. It has hardly been tested at this nucleus, and may be several times off.", "Spin–orbit coupling is left out, which can move the gradients at and beside Ir. In our tests it moved some heavy elements' by next to nothing, and Bi's in Bi₂Se₃ by over half.", "The gradients are those of the magnetic state, whose order, uneven filling of the orbitals or slight distortion can give a site a gradient or an asymmetry that the structure's symmetry forbids.", "The remaining notes are on the crystal's structure and ground state.", "r²SCAN puts the magnetic metals Cr, Fe and Co too low in energy beside many of their compounds, so one that has been made can seem unstable, most of all where that element is among its competing phases.", "r²SCAN can give a metal moments that are too large, or that the real one lacks, and can choose the wrong order."], "values": {"sites": {"Ir1": {"isomer_shift_mm_per_s": 0.63, "quadrupole_splitting_mm_per_s": -1.23, "Vzz_1e21_V_per_m2": -7.98, "asymmetry": 0, "Vzz_axis": "along c", "contact_hyperfine_field_T": null}, "Ir2": {"isomer_shift_mm_per_s": 0.57, "quadrupole_splitting_mm_per_s": -0.51, "Vzz_1e21_V_per_m2": -3.3, "asymmetry": 0.24, "Vzz_axis": "at right angles to c", "contact_hyperfine_field_T": null}}, "mean_isomer_shift_mm_per_s": 0.58}, "structure": {"cell": {"a": 3.809, "c": 15.294}, "sites": [["Cr", "2a", 0, 0, 0], ["Rh", "4e", 0, 0, 0.2513], ["Ir", "2b", 0, 0, 0.5], ["Ir", "8g", 0, 0.5, 0.1233]], "relaxed_in": "r²SCAN", "starting_structure": "a calculated one from the Alexandria database"}, "ground_state": {"method": "r²SCAN", "program": "dft", "energy_above_hull_meV_per_atom": 11, "magnetic_order": "ferromagnetic"}, "notes_on_the_results": {"notes": ["The parameters are for atoms at rest. Velocities are for the γ ray of 73 keV. The splitting has the sign of eQVzz, for the ground level's tabulated quadrupole moment Q of +751 mb (Stone, IAEA, INDC(NDS)-0833, 2021). A site's number counts its element's sites in the structure's order.", "At Ir1 the calculation gives a contact hyperfine field of −34.3 T, counted as positive along the crystal's net spin moment.", "At Ir2 the calculation gives a contact hyperfine field of −19.4 T, counted as positive along the crystal's net spin moment.", "By Löwdin's projections in the DFT code, Ir1's d orbitals hold 7.85 electrons, and dxy + dx²−y² − (dxz + dyz)/2 − dz² is +0.05, with z along the axis of Vzz; Ir2's d orbitals hold 7.86 electrons, and dxy + dx²−y² − (dxz + dyz)/2 − dz² is +0.04, with z along the axis of Vzz. These counts move charge from anions to cations, so they compare only between sites with like neighbours, and to about 0.03 electron. A positive imbalance makes Vzz more positive, but uneven p orbitals, which aren't counted, often outweigh it.", "The isomer shift is against Ir metal, from the density at the nucleus by a straight line that is fitted to the measured shifts of 7 sites. So few sites make the known error itself unsure, and five of them are complex ions, which we calculated in salts of our own choice."]}, "run_times": {"this_property": ["r²SCAN single point with electric field gradients (8 atoms, 3,888 k-points, spin-polarised): 54 s on 16 vCPUs (Intel Xeon).", "r²SCAN single point with electric field gradients on a coarser k-mesh as a check (8 atoms, 1,728 k-points, spin-polarised): 5.2 min on 4 vCPUs (Intel Xeon).", "r²SCAN single point (8 atoms, 784 k-points, spin-polarised): 75 s on 4 vCPUs (AMD EPYC).", "Together these used 40 vCPU-minutes."]}}